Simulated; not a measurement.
{"formula": "YS2Cl2", "space_group": "P-1", "property": "refractive index and optical absorption", "method": {"name": "r²SCAN+rVV10 by independent particles, moved to HSE06's gap, without excitons, local fields, phonons or spin–orbit coupling", "program": "dft", "known_error": "In our tests on 54 crystals with direct gaps over 1.2 eV, it missed the refractive index measured below the gap by 3% on average, while Abbe numbers were about a quarter too high, and absorption near the edge was often only half the measured."}, "notes": ["Local fields would lower the index and the absorption most for light polarised perpendicular to its layers. In our tests on four layered semiconductors, that index less the one within the layers was 0.2 to 0.6 too high, so a large birefringence may be half the real one, and a small one many times too small or of the wrong sign.", "The onsets share the error of HSE06's gap. In our tests on 150 semiconductors to which it gave 1 to 4 eV, HSE06 missed the measured gap by 0.3 eV on average, and was up to about 1 eV too narrow in ionic ones.", "Coordinates of k are in the reciprocal axes of the conventional cell.", "The remaining notes are on the crystal's structure and ground state.", "The gap in r²SCAN+rVV10 is typically 20 to 30% too narrow, by our tests."], "structure": {"cell": {"a": 6.908, "b": 7.456, "c": 7.515, "alpha": 121.34, "beta": 88.77, "gamma": 117}, "sites": [["Y", "2i", 0.1687, 0.3357, 0.497], ["S", "2i", 0.0592, 0.1826, 0.7806], ["S", "2i", 0.2201, 0.952, 0.4303], ["Cl", "2i", 0.1417, 0.7228, 0.7702], ["Cl", "2i", 0.41, 0.3772, 0.2303]], "relaxed_in": "r²SCAN+rVV10", "starting_structure": "a calculated one from the Open Quantum Materials Database"}, "values": {"refractive_index_at_long_wavelengths": 2.03, "electronic_permittivity": 4.14, "refractive_index_at_589_nm": 2.16, "refractive_index_at_589_nm_by_polarisation": {"at 30° from b": 1.97, "at 32° from a": 2.15, "at 45° from c": 2.35}, "birefringence_at_long_wavelengths": 0.254, "birefringence_at_589_nm": 0.381, "abbe_number": null, "onset_of_direct_absorption_at_1_per_μm_eV": 2.49, "onset_above_band_gap_eV": 0.11, "onset_of_direct_absorption_at_10_per_μm_eV": 3.51, "direct_absorption_at_589_nm_per_μm": 0, "efficiency_of_an_ideal_solar_cell_0.5_μm_thick_by_direct_absorption_percent": 4.9}, "ground_state": {"method": "r²SCAN+rVV10", "program": "dft", "energy_above_hull_meV_per_atom": 70, "magnetic_order": "none"}, "notes_on_the_results": {"notes": ["Every transition is moved up by 0.71 eV, which makes the least direct gap 2.49 eV, as in HSE06. The band gap in HSE06 is 2.37 eV, and without phonons nothing is absorbed between the two.", "The transition across r²SCAN+rVV10's least direct gap, at a point near k = (−0.2, 0.04, 0.29), is forbidden or nearly so: its Kane energy 2|p|²/m is under 0.01 eV. The first transition at that point whose mean Kane energy is 1 eV or more lies 1.12 eV higher.", "Some polarisation reaches 1 per μm at 2.49 eV, and each has done so by 3.51 eV. But they don't all reach it at once until 4.30 eV.", "Up to 9 eV, the mean ε₂, smoothed by 0.1 eV, has peaks of 7.8 at 3.7 eV, 1.7 at 5.1 eV and 4.6 at 7.1 eV.", "The mean index rises by 0.0508 from 656 to 486 nm, for an Abbe number of 22.9, which doesn't count, since the crystal absorbs at or near those wavelengths.", "Sunlight (AM1.5G) offers 7.9 mA/cm² above the band gap of 2.37 eV, of which a film 500 nm thick on a mirror, with no reflection at its front, absorbs 2.6 by direct transitions. With only the radiative loss of a perfect absorber with that gap, a film's efficiency would be 4.9%."]}, "run_times": {"this_property": ["HSE06 single point with band energies (10 atoms, 36 k-points, bands at 7 k-points): 21 s on 16 vCPUs (Intel Xeon).", "r²SCAN+rVV10 single point with independent-particle optics (10 atoms, 4×4×4 k-mesh, 98 bands, k·p interpolation between the k-points): 1.8 min on 4 vCPUs (Intel Xeon).", "r²SCAN+rVV10 single point with independent-particle optics (10 atoms, 4×4×4 k-mesh, 1 k-point for the optics, 29 empty bands): 71 s on 4 vCPUs (Intel Xeon).", "Together these used 17 vCPU-minutes."]}}